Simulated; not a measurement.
{"formula": "GdCl2", "space_group": "R3m", "property": "band gap", "method": {"name": "HSE06, without phonons or spin–orbit coupling", "program": "dft", "known_error": "In our tests on 150 semiconductors to which it gave 1 to 4 eV, HSE06 missed the measured gap by 0.3 eV on average, and was up to about 1 eV too narrow in ionic ones."}, "notes": ["The least direct gap is taken within one spin.", "HSE06 with spin–orbit coupling isn't set up here for magnets.", "Coordinates of k are in the reciprocal axes of the conventional cell.", "The remaining notes are on the crystal's structure and ground state.", "r²SCAN+rVV10 can choose the wrong magnetic order, or give one to a crystal that really has none."], "caution": "The crystal's structure or ground state is in some doubt; see the notes after the results.", "structure": {"cell": {"a": 3.731, "c": 19.39}, "sites": [["Gd", "3a", 0, 0, 0], ["Cl", "3a", 0, 0, 0.2432], ["Cl", "3a", 0, 0, 0.4234]], "relaxed_in": "r²SCAN+rVV10", "starting_structure": "a calculated one from the Alexandria database"}, "values": {"band_gap_eV": 1.25, "gap_type": "between opposite spins", "valence_top_at": "zone-boundary point k = (0, 0, 1.5)", "conduction_bottom_at": "zone-boundary point k = (0, 0.5, 1)", "least_direct_gap_eV": 1.74, "least_direct_gap_at": "zone-boundary point k = (0, 0, 1.5)", "band_gap_with_spin_orbit_eV": null}, "ground_state": {"method": "r²SCAN+rVV10", "program": "dft", "energy_above_hull_meV_per_atom": 0, "band_gap_eV": 0.66, "magnetic_order": "ferromagnetic", "kind_of_order_is_decided_in_this_method": false}, "notes_on_the_results": {"notes": ["The valence top is in the majority spin, and the conduction bottom in the other.", "The remaining notes are on the crystal's structure and ground state.", "The magnetic order is undecided, since the lowest states are too close to rank with confidence.", "The gap depends on the order: in r²SCAN+rVV10 and on the same k-points, another state, with opposed spins and no net moment, has a gap that is 0.27 eV wider."]}, "run_times": {"this_property": ["HSE06 single point with band energies (3 atoms, 108 k-points, bands at 2 k-points, spin-polarised): 13 s on 16 vCPUs (AMD EPYC)."]}}